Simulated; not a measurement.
{"formula": "Ba4Ga2O7", "space_group": "P2_1/c", "property": "point defect", "of": {"defect": "Er on Ba's site", "site": ["Ba", "4e", 0.2452, 0.2142, 0.9566]}, "method": {"name": "HSE06 supercell at one k-point, with the atoms held where r²SCAN left them after a search in PBEsol, and corrected for its size, with the 4f electrons of Er held in the core, as many as Er³⁺ has", "program": "VASP 6.6.1, with our DFT code for the band gap and the permittivities, and pydefect 0.10.1 for the correction", "known_error": "This sort of defect wasn't checked systematically, but donors' levels deeper than 0.1 eV were 0.3 eV from measured ones on average, and anion vacancies' 0.5 eV; any level at which the 4f shell of Er gains or loses an electron is missing, and so is any charge that needs one."}, "notes": ["Charges from +1 to −1 were calculated, in a supercell of 156 atoms whose images lie 12.9 Å apart. There, at one mean-value k-point, away from Γ, VASP relaxed 13 defect structures with PBEsol, and then, with r²SCAN, the best at each charge that the defect held. A relaxation stops, often at its first step in the second functional, once it is predicted to gain under 4 meV more in the first or 8 meV in the second, and that gain is counted. One that runs out of steps may have up to 50 meV left. The size correction (after Kumagai and Oba) uses a static permittivity taken as 22 to 23 by axis. In our DFT code's perturbation theory with r²SCAN a polar vibration is too near zero in frequency to fix the permittivity, and that vibration is taken as real and very soft. Of three sites it is on the one that is lowest at a charge of +1, by 0.34 and 0.98 eV in PBEsol. Its other charges were started only there, and on another site its levels may differ. Of the six sites that Ba has, only three were calculated.", "The 4f electrons of Er are held in the core, so any band edge, level or trapping that they would bring is left out.", "This Er has its usual valence at a charge of +1, so at −1 the last electrons may be trapped on the host's atoms beside it. Only the nearest neighbours are listed, so longer bonds may be left out.", "The remaining notes are on the crystal's structure and ground state.", "The gap in r²SCAN is typically 20 to 30% too narrow, by our tests."], "caution": "Some of these results are doubtful; see the notes after them.", "structure": {"cell": {"a": 17.72, "b": 10.683, "c": 7.293, "beta": 98.77}, "sites": [["Ba", "4e", 0.0773, 0.0841, 0.6754], ["Ba", "4e", 0.0964, 0.7144, 0.5066], ["Ba", "4e", 0.2452, 0.2142, 0.9566], ["Ba", "4e", 0.2503, 0.5452, 0.7945], ["Ba", "4e", 0.4043, 0.7365, 0.5486], ["Ba", "4e", 0.4194, 0.1044, 0.6696], ["Ga", "4e", 0.0661, 0.0737, 0.2036], ["Ga", "4e", 0.2652, 0.5599, 0.299], ["Ga", "4e", 0.4106, 0.071, 0.187], ["O", "2a", 0, 0, 0], ["O", "4e", 0.0064, 0.6559, 0.1816], ["O", "4e", 0.1001, 0.5682, 0.8381], ["O", "4e", 0.1418, 0.1848, 0.1793], ["O", "4e", 0.1827, 0.5344, 0.4186], ["O", "4e", 0.2609, 0.0613, 0.6176], ["O", "4e", 0.2842, 0.7196, 0.2319], ["O", "4e", 0.3445, 0.1773, 0.2837], ["O", "4e", 0.3524, 0.0023, 0.9682], ["O", "4e", 0.4254, 0.5638, 0.8481], ["O", "4e", 0.4946, 0.1603, 0.1497]], "relaxed_in": "r²SCAN", "starting_structure": "a measured one from the Crystallography Open Database"}, "values": {"host_band_gap_eV": 5.04, "stable_charges": [1, -1], "transition_levels": [{"charges": "+1/-1", "above_valence_band_eV": 4.13, "below_conduction_band_eV": 0.91}]}, "ground_state": {"method": "r²SCAN", "program": "our DFT code", "energy_above_hull_meV_per_atom": 0, "magnetic_order": "none"}, "notes_on_the_results": {"notes": ["VASP then ran HSE06 on four of the defect's structures and on the perfect cell, with the atoms held. Those are the states that were stable in r²SCAN or might become so, and the hybrid hasn't tested any other charge. The valence-band top is the perfect cell's highest level, moved by r²SCAN's step from its k-point to the true top, and the gap of 5.0 eV is HSE06's by our DFT code.", "As the Fermi level rises through the gap, the defect's charge goes from +1 to −1. (+1/−1) lies 4.13 eV above the valence-band top and 0.91 eV below the conduction-band bottom. It takes more than one electron at once (negative U), and there the charge 0 lies 0.27 eV higher.", "Counting from the valence-band top, the study from r²SCAN's energies, in the same gap, has (+1/0) at 3.95 eV; (0/−1) unsettled at 4.34 eV. That study's energy at a charge of 0 isn't plain r²SCAN's, whose self-interaction tends to spread a carrier. The trapped electron's energy is taken from its orbital, as calculated in the same structure without that carrier. Not all of that study's levels are settled.", "At a charge of +1, it has 6 O at 2.23 to 2.42 Å, where Ba had 8 O at 2.59 to 3.01 Å (of which 2 O are now 3.44 to 3.48 Å away), and lies 0.3 Å off the site. At a charge of −1, it has 7 O at 2.08 to 3.01 Å, where Ba had 8 O at 2.59 to 3.01 Å (of which 1 O is now 3.31 Å away), and lies 0.3 Å off the site, and one O atom has moved 0.9 Å towards the defect's site.", "With self-interaction taken out, the study in r²SCAN traps an electron 1.09 eV from the conduction-band bottom, at a charge of 0. Methods can differ by half an eV or more on such a carrier, even on one structure.", "HSE06 often makes so wide a gap too narrow, by a few tenths of an eV or, in the widest, by over 2 eV, so levels may lie further from one edge or both than is given, and one just inside the true gap may be missed."]}, "run_times": {"this_property": ["Our DFT code, r²SCAN single point (78 atoms, 12 k-points): 63 s on 4 vCPUs (Intel Xeon 6975P-C).", "Our DFT code, HSE06 single point with band energies (78 atoms, 4 k-points, bands at 1 k-point): 11 min on 32 vCPUs (AMD EPYC).", "Our DFT code, r²SCAN single point with band energies (78 atoms, 16 k-points, bands at 4 k-points): 1.9 min on 16 vCPUs (Intel Xeon).", "Our DFT code, r²SCAN DFPT Γ-point phonons, permittivity and Born charges with their ground state (78 atoms, 12 k-points, further k-points of its own for the field's response): 18 min on 16 vCPUs (AMD EPYC).", "pydefect, finite-size charge corrections, 20 runs: 2 to 12 s each on 4 vCPUs, summing to 75 s.", "Its runs, timed or not, include those on the perfect crystal, and the semilocal search for the defect's structures."]}}